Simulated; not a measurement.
{"formula": "ScMg2Rh3", "space_group": "P-3m1", "property": "optical response and colour of a metal", "method": {"name": "r²SCAN", "program": "dft", "known_error": "In our tests on 21 metals, its reflectance near 633 nm missed the measured one by 4 percentage points in the median, but by 19 to 28 in copper, TiN and AuAl₂, and in an earlier test by 38 in VN."}, "notes": ["The spectrum is that of independent particles, without local fields or spin–orbit coupling. The free electrons' damping isn't calculated, but taken as 0.1 eV. The transitions between bands are smeared by 0.1 eV, and their lifetimes, which would smooth peaks and dips, are left out.", "A reflectance is a flat surface's at normal incidence, and the colour is that of its mirror reflection in daylight. They and ε are means over polarisations. The film is free-standing and has that mean ε, and the sunlight is AM1.5G. The sphere is far smaller than the wavelength, and a value for a range is a mean over photon energy.", "The lowest plasmon is taken as the first energy at which ε₁ rises through zero with an ε₂ under 2, or under 5 if that zero is sharp. The strongest peak of energy loss can lie far higher. Over 8 eV ε₁ often grazes zero, so the plasmon can be many eV wide, and another zero could have counted. Its energy hasn't been tested against measurement."], "values": {"unscreened_plasma_energy_of_free_electrons_eV": 6.02, "least_unscreened_plasma_energy_over_polarisations_eV": 5.87, "polarisation_of_plasmon_and_onset": "none, as they are those of the mean ε", "lowest_plasmon_eV": 13.12, "interband_onset_eV": null, "reflectance_percent": {"450 nm": 50, "550 nm": 53, "633 nm": 55, "650 nm": 55}, "permittivity_at_633_nm": {"ε1": -3.8, "ε2": 16}, "interband_ε2": {"0.5 eV": 21, "0.75 eV": 44, "1 eV": 21, "1.25 eV": 13, "1.5 eV": 14, "2 eV": 15, "3 eV": 8.3, "5 eV": 8.5}, "plasmonic_quality_−ε1/ε2_at_633_nm": 0.24, "colour_CIELAB": {"L*": 78, "a*": 0, "b*": 4, "C*": 4}, "sunlight_absorbed_by_an_opaque_piece_percent": 38, "daylight_through_a_10_nm_film_percent": 30, "width_of_hyperbolic_range_eV": 0.0, "absorption_of_a_small_sphere_in_water_um2_per_um3": {"400 to 700 nm": 22, "700 to 1350 nm": 6.8}, "mean_interband_ε2_from_800_to_2500_nm": 24}, "structure": {"cell": {"a": 4.43, "c": 5.396}, "sites": [["Sc", "1a", 0, 0, 0], ["Mg", "2d", "1/3", "2/3", 0.3386], ["Rh", "1b", 0, 0, 0.5], ["Rh", "2d", "1/3", "2/3", 0.8324]], "relaxed_in": "r²SCAN", "starting_structure": "a calculated one from the Alexandria database"}, "ground_state": {"method": "r²SCAN", "program": "dft", "energy_above_hull_meV_per_atom": 0, "magnetic_order": "none"}, "notes_on_the_results": {"notes": ["The free electrons' plasma energy is 6.02 eV (6.1 across c and 5.9 along c). The mean ε₁ first rises through zero at 3.12 eV, but with an ε₂ of 8.2 that is too damped to count as a plasmon. The lowest zero that is sharp, or has little loss, is the plasmon at 13.12 eV.", "Up to 8 eV, the mean ε₂ of the transitions between bands has local peaks of 44 at 0.8 eV, 16 at 1.8 eV and 11 at 4.1 eV. It is already over 1 at 0.3 eV, the lowest energy that is looked at, so no onset is given. A clear window, in which it stays under 1 just above the plasmon, is looked for only where the plasmon lies under 5 eV.", "Between 0.5 and 5 eV, a small sphere of it in water absorbs with its most prominent peak at 3.04 eV, where its cross-section for each volume is 36 μm² per μm³ and ε is −1.2 + 8.0i for the polarisation that absorbs most. By 5 eV that cross-section has risen further, to 62. The sphere's plasmon needs ε₁ near −3.5 and a small ε₂.", "From 4.11 eV to 4.39 eV, ε₁ is negative for one polarisation and positive for another, and that is the widest of several such stretches. But to count as hyperbolic it has to be larger in size than ε₂ in both, and no such range is 0.05 eV wide. Within that stretch it comes nearest at 4.15 eV, where ε is 0.34 + 10i across c and −0.46 + 13i along c."]}, "run_times": {"this_property": ["r²SCAN single point with independent-particle optics (6 atoms, 800 k-points, 49 empty bands): 15 min on 4 vCPUs (AMD EPYC)."]}}